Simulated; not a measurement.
{"formula": "BaY2Si3O10", "space_group": "P2_1/m", "property": "Bader charges", "method": {"name": "r²SCAN, with Bader's analysis of the density", "program": "our DFT code", "known_error": "In our tests on over 100 crystals, our DFT code's and VASP's mean charges of an element differed by 0.01 e in the median, and by about 0.3 e at most, in perchlorates, where our DFT code's match a calculation with all the electrons."}, "notes": ["Sites are numbered by element in the order of the structure's list, and are given only where an element's atoms differ by 0.05 e or more.", "A Bader charge is not an oxidation state: in a salt it's usually smaller, and in an alloy it also counts how the atoms share the space.", "Our own script averages the atoms' charges, and gives any maximum of the density on a bond between two like atoms of a non-metal or metalloid to those atoms.", "The remaining notes are on the crystal's structure and ground state.", "The gap in r²SCAN is typically 20 to 30% too narrow, by our tests."], "structure": {"cell": {"a": 5.415, "b": 12.197, "c": 6.867, "beta": 106.5}, "sites": [["Ba", "2e", 0.2381, 0.25, 0.4828], ["Y", "4f", 0.1581, 0.5989, 0.1843], ["Si", "2e", 0.4179, 0.25, 0.012], ["Si", "4f", 0.3044, 0.5615, 0.7134], ["O", "2e", 0.1249, 0.25, 0.8658], ["O", "2e", 0.628, 0.25, 0.8859], ["O", "4f", 0.1033, 0.5506, 0.8514], ["O", "4f", 0.1635, 0.6228, 0.5033], ["O", "4f", 0.4326, 0.0547, 0.6901], ["O", "4f", 0.4523, 0.1427, 0.1614]], "relaxed_in": "r²SCAN", "starting_structure": "a measured one from the Crystallography Open Database"}, "values": {"mean_charges_e": {"Ba": 1.67, "Y": 2.3, "Si": 3.32, "O": -1.62}, "charges_of_unlike_sites_e": {"O1": -1.6, "O2": -1.6, "O3": -1.61, "O4": -1.6, "O5": -1.6, "O6": -1.71}, "mean_basin_volumes_Å3": {"Ba": 25.1, "Y": 12.7, "Si": 2.8, "O": 15.9}}, "ground_state": {"method": "r²SCAN", "program": "our DFT code", "energy_above_hull_meV_per_atom": 0, "magnetic_order": "none"}, "run_times": {"this_property": ["Our DFT code, r²SCAN single point with Bader charges (32 atoms, 105 k-points): 16 s on 16 vCPUs (AMD EPYC)."]}}